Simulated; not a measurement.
{"material": "amorphous SiO₂/largely crystalline HfO₂ with an oxide layer of 50% Ca and 50% U", "family": "dipole layers between amorphous silica and largely crystalline hafnia", "design": {"dopant": "U", "codopant": "Ca", "share": 50}, "added_cations_1e14_per_cm2": {"Ca": 3.63, "U": 3.63}, "method": "Learned potentials made this structure. NEP89 quenched the two films, and PET-MAD relaxed them, and then, with every mass set to 25 u, melted the middle of the stack at 5000 K, held it at 3200 K for 4.5 ps, cooled it to 1400 K in 9 ps and then to 100 K, and relaxed it. r²SCAN at 500 eV (PAW, Γ point, dipole correction) then relaxed it for up to 12 steps, towards 0.12 eV/Å. Atoms tagged 0 stayed where the potentials put them, and those tagged 2 moved as one body. The undoped stacks' and crystalline oxides' values were calculated beforehand in the DFT code, with the same PAW files. A threshold shift is the vacuum step of a blank, which is the same stack with a layer of HfO₂, less this stack's.", "check_against_measurements": "This method missed its check: for six elements, differences between mean shifts were 0.32 V off, where 0.25 was allowed and predicting no change gives 0.44. That supports a large change's direction, and not its size. The other quantities are unchecked. No measured shift was compared for Ca. No measured shift was compared for U.", "limits": "There is no silicon channel, gate metal or fixed charge, and the layer was put at the interface by hand. The potentials have no explicit long-range electrostatics. PET-MAD's energies favour large dipoles more than r²SCAN's do, so it probably exaggerates differences between layers. The slab's free faces can set its gap. The melt's height is fixed by an assumed volume for each oxide, which the added thickness mostly repeats.", "note": "This is one small glass. Its step scatters from glass to glass by 0.6 to 1.2 V, depending on the layer, so only the mean of many is a prediction. A state's shares are as the DFT code divides it among the atoms, and another division would give other shares.", "zero_of_the_shifts": "The blank only adds HfO₂ to HfO₂, which should shift nothing, yet its vacuum step lies 0.26 ± 0.05 V from that of the stack with no layer, for an unknown cause. So the zero of these shifts is unsure by about that much, and those from the blank were mostly more negative than the measured ones.", "threshold_shift_of_all_cells_V": {"mean": -0.321, "standard_error": 0.074, "cells": 124, "mean_from_the_stack_with_no_layer": -0.041}, "r2SCAN": {"vacuum_step_hafnia_less_silica_eV": -1.051, "slab_gap_eV": 1.043, "highest_filled_state_shares": {"Si": 0.04, "O": 0.94, "Hf": 0.0, "U": 0.0, "Ca": 0.01}, "lowest_empty_state_shares": {"Si": 0.0, "O": 0.08, "Hf": 0.0, "U": 0.92, "Ca": 0.0}, "threshold_shift_V": -0.576, "largest_force_left_eV_per_angstrom": 0.098, "dopants": {"Ca": {"effective_coordination_number": 5.33, "oxygen_bond_angstrom": 2.381, "share_of_its_oxygens_on_Si": 0.59, "share_of_its_oxygens_on_Hf": 0.29}, "U": {"effective_coordination_number": 4.29, "oxygen_bond_angstrom": 2.013, "share_of_its_oxygens_on_Si": 0.21, "share_of_its_oxygens_on_Hf": 0.53}}, "Si_O_Si_bridges": 42, "oxygens_on_one_Si": 12, "O_O_bonds": 0}, "structure_from_the_learned_potentials": {"cell_angstrom": [10.5, 10.5, 30.0], "elements": "Si Si O O Si O O Si O Si Si Si O O O O Si Si O O O O Si O O O O O Si O Si O O O O O Si O Si O Si O O O O O O O O O Si O Si Si Si Si O Si O O O O O Si Si O O O O O O Si O O O O O O Hf O O O O O Hf O O Hf O Hf O O Hf O O O Hf Hf O Hf Hf O O Hf O O O O Hf Hf O Hf Hf Hf O O O O Hf O O O O O O O Hf O Hf Hf O O Hf O O O O Hf Hf Hf O Hf O O O O U O U O O U O O Ca O O O O O Ca O U Ca O O Ca O", "tags": "100111101110010111010010101001011010100111000111111010001110000100111010112212212112222221111121121222211212222121211112221111112122212121211122111111111111111111111111", "positions_angstrom": [[1.445, 3.993, 13.129], [10.06, 7.42, 6.489], [2.42, 7.739, 7.628], [3.875, 7.974, 9.898], [4.609, 1.528, 14.042], [0.828, 3.354, 9.761], [6.454, 3.652, 10.535], [6.4, 3.985, 7.036], [5.338, 9.992, 10.55], [9.781, 10.345, 13.93], [7.483, 1.381, 12.677], [7.18, 6.887, 6.183], [9.618, 8.591, 7.541], [1.975, 2.683, 12.394], [2.889, 2.609, 8.552], [0.634, 9.357, 10.061], [10.477, 4.47, 10.581], [7.616, 4.505, 9.81], [6.654, 5.325, 6.093], [0.478, 5.907, 10.248], [2.307, 5.9, 5.832], [6.117, 7.909, 5.452], [5.024, 3.826, 11.228], [0.992, 3.598, 7.026], [4.077, 4.612, 10.143], [8.722, 7.001, 5.623], [0.968, 7.778, 12.31], [6.251, 1.048, 8.6], [8.091, 9.01, 7.906], [0.887, 3.731, 14.606], [3.432, 8.661, 8.478], [2.242, 0.744, 10.723], [9.724, 8.988, 14.863], [0.709, 1.144, 8.473], [8.992, 3.904, 10.31], [4.889, 4.062, 7.605], [7.822, 7.061, 11.432], [2.571, 5.163, 8.306], [4.986, 8.916, 6.077], [3.976, 8.327, 12.372], [1.522, 0.079, 9.443], [7.43, 0.945, 11.115], [0.806, 8.001, 5.585], [0.138, 6.085, 7.25], [6.625, 2.439, 6.454], [8.245, 0.321, 13.645], [5.182, 4.711, 12.545], [9.022, 8.151, 11.305], [10.389, 10.138, 12.447], [7.632, 6.076, 10.162], [4.927, 8.52, 11.139], [2.778, 10.134, 8.471], [0.024, 8.787, 11.518], [1.266, 2.675, 8.361], [3.678, 4.028, 8.672], [6.469, 0.862, 6.975], [2.424, 5.274, 13.081], [2.992, 1.6, 11.822], [4.319, 2.372, 11.289], [7.447, 4.266, 8.235], [7.717, 10.283, 6.919], [4.834, 8.659, 7.684], [3.55, 8.438, 5.391], [6.676, 0.161, 9.918], [1.484, 5.181, 7.08], [7.299, 7.582, 7.669], [0.056, 4.322, 12.28], [7.726, 9.536, 9.379], [0.195, 0.792, 14.904], [5.354, 0.035, 6.05], [6.374, 7.823, 11.47], [2.321, 7.546, 6.013], [7.987, 7.778, 20.88], [7.474, 4.346, 20.994], [3.558, 4.354, 24.558], [6.004, 7.848, 24.606], [4.605, 2.083, 19.017], [6.323, 6.096, 22.794], [7.44, 0.848, 23.074], [9.048, 3.106, 15.498], [3.602, 6.093, 22.598], [10.333, 6.408, 19.314], [5.158, 7.418, 19.47], [8.857, 9.596, 22.597], [7.441, 4.347, 23.08], [8.811, 7.848, 24.555], [3.557, 0.849, 24.549], [2.192, 7.845, 23.075], [5.998, 0.844, 24.599], [4.228, 1.334, 17.155], [7.526, 0.854, 21.015], [1.812, 2.662, 19.121], [8.631, 9.716, 20.412], [2.361, 4.446, 20.949], [8.805, 0.85, 24.55], [9.861, 1.124, 20.161], [1.337, 7.898, 19.122], [10.105, 6.096, 24.183], [2.362, 7.691, 20.867], [2.192, 4.347, 23.08], [4.857, 9.594, 24.177], [6.322, 2.598, 22.791], [1.077, 9.597, 22.796], [9.434, 6.193, 17.285], [2.392, 0.95, 20.892], [6.002, 4.343, 24.609], [7.834, 7.339, 17.047], [8.851, 2.601, 22.597], [4.854, 6.095, 24.185], [2.188, 0.848, 23.078], [3.602, 2.604, 22.599], [1.054, 4.532, 19.254], [7.443, 7.846, 23.079], [3.432, 2.695, 20.454], [1.073, 6.096, 22.788], [8.04, 5.344, 18.609], [2.104, 8.89, 15.295], [2.43, 1.882, 16.572], [8.55, 2.576, 20.518], [8.809, 4.354, 24.555], [3.605, 9.594, 22.593], [1.072, 2.597, 22.788], [4.078, 3.03, 14.348], [7.395, 2.634, 18.814], [4.752, 4.442, 20.056], [0.197, 4.291, 17.421], [1.08, 0.63, 19.329], [8.184, 2.83, 12.815], [10.104, 9.595, 24.184], [3.794, 6.215, 20.396], [0.754, 7.844, 24.605], [0.748, 0.848, 24.607], [4.854, 2.596, 24.184], [6.936, 4.768, 14.884], [0.752, 4.344, 24.606], [6.11, 8.857, 15.964], [3.561, 7.847, 24.548], [8.682, 5.888, 20.464], [10.103, 2.597, 24.182], [0.698, 9.63, 16.346], [2.432, 6.075, 18.859], [0.54, 2.513, 16.221], [6.328, 9.595, 22.786], [8.851, 6.098, 22.597], [4.718, 0.581, 15.323], [8.102, 6.218, 12.816], [4.548, 5.076, 14.557], [3.535, 0.724, 13.084], [6.057, 8.424, 17.836], [0.262, 7.765, 17.192], [5.398, 5.482, 17.486], [8.681, 4.389, 14.073], [6.011, 1.538, 13.271], [9.975, 4.111, 20.411], [7.66, 7.617, 14.792], [1.924, 9.606, 18.18], [4.743, 9.949, 17.896], [5.428, 2.888, 16.713], [0.136, 0.899, 17.489], [9.524, 5.989, 15.255], [1.18, 6.991, 14.416], [0.045, 9.241, 19.917], [6.145, 4.009, 18.292], [2.417, 6.551, 11.111], [5.247, 6.858, 14.468], [3.129, 5.597, 15.66], [4.148, 8.995, 14.47], [7.538, 9.53, 18.78]]}, "structure_after_r2SCAN": {"cell_angstrom": [10.5, 10.5, 30.0], "elements": "Si Si O O Si O O Si O Si Si Si O O O O Si Si O O O O Si O O O O O Si O Si O O O O O Si O Si O Si O O O O O O O O O Si O Si Si Si Si O Si O O O O O Si Si O O O O O O Si O O O O O O Hf O O O O O Hf O O Hf O Hf O O Hf O O O Hf Hf O Hf Hf O O Hf O O O O Hf Hf O Hf Hf Hf O O O O Hf O O O O O O O Hf O Hf Hf O O Hf O O O O Hf Hf Hf O Hf O O O O U O U O O U O O Ca O O O O O Ca O U Ca O O Ca O", "tags": "100111101110010111010010101001011010100111000111111010001110000100111010112212212112222221111121121222211212222121211112221111112122212121211122111111111111111111111111", "positions_angstrom": [[1.355, 3.987, 13.13], [10.06, 7.42, 6.489], [2.42, 7.739, 7.628], [3.872, 7.959, 9.89], [4.536, 1.583, 14.063], [0.81, 3.365, 9.753], [6.432, 3.663, 10.558], [6.4, 3.985, 7.036], [5.304, 10.001, 10.525], [9.624, 10.352, 13.903], [7.386, 1.443, 12.664], [7.18, 6.887, 6.183], [9.618, 8.591, 7.541], [1.882, 2.65, 12.437], [2.889, 2.609, 8.552], [0.63, 9.352, 10.082], [10.472, 4.509, 10.548], [7.577, 4.523, 9.808], [6.654, 5.325, 6.093], [0.494, 5.941, 10.222], [2.307, 5.9, 5.832], [6.117, 7.909, 5.452], [4.987, 3.84, 11.228], [0.992, 3.598, 7.026], [4.067, 4.629, 10.134], [8.722, 7.001, 5.623], [0.907, 7.802, 12.36], [6.251, 1.048, 8.6], [8.091, 9.01, 7.906], [0.691, 3.771, 14.588], [3.432, 8.661, 8.478], [2.218, 0.745, 10.726], [9.526, 9.004, 14.837], [0.709, 1.144, 8.473], [8.976, 3.976, 10.293], [4.889, 4.062, 7.605], [7.766, 7.08, 11.409], [2.571, 5.163, 8.306], [4.986, 8.916, 6.077], [3.904, 8.397, 12.342], [1.513, 0.074, 9.44], [7.351, 0.975, 11.119], [0.806, 8.001, 5.585], [0.138, 6.085, 7.25], [6.625, 2.439, 6.454], [8.099, 0.352, 13.628], [5.086, 4.722, 12.55], [8.989, 8.131, 11.269], [10.262, 10.141, 12.435], [7.531, 6.099, 10.149], [4.887, 8.544, 11.129], [2.778, 10.134, 8.471], [-0.026, 8.789, 11.522], [1.266, 2.675, 8.361], [3.678, 4.028, 8.672], [6.469, 0.862, 6.975], [2.363, 5.246, 13.096], [2.938, 1.618, 11.829], [4.254, 2.399, 11.293], [7.447, 4.266, 8.235], [7.717, 10.283, 6.919], [4.834, 8.659, 7.684], [3.55, 8.438, 5.391], [6.653, 0.16, 9.91], [1.484, 5.181, 7.08], [7.299, 7.582, 7.669], [0.014, 4.36, 12.241], [7.716, 9.541, 9.383], [0.022, 0.81, 14.881], [5.354, 0.035, 6.05], [6.332, 7.861, 11.512], [2.321, 7.546, 6.013], [7.572, 7.784, 20.854], [7.031, 4.366, 20.95], [3.098, 4.361, 24.557], [5.543, 7.856, 24.604], [4.243, 2.117, 19.04], [5.863, 6.104, 22.792], [6.98, 0.856, 23.072], [8.846, 3.128, 15.446], [3.142, 6.101, 22.596], [9.939, 6.428, 19.307], [4.718, 7.442, 19.502], [8.397, 9.603, 22.596], [6.98, 4.355, 23.078], [8.351, 7.856, 24.553], [3.097, 0.857, 24.548], [1.731, 7.853, 23.074], [5.538, 0.851, 24.597], [4.006, 1.362, 17.168], [7.102, 0.861, 21.008], [1.427, 2.677, 19.092], [8.227, 9.73, 20.434], [1.94, 4.442, 20.948], [8.344, 0.858, 24.549], [9.434, 1.134, 20.117], [0.944, 7.923, 19.129], [9.645, 6.104, 24.181], [1.922, 7.704, 20.882], [1.732, 4.355, 23.078], [4.396, 9.602, 24.176], [5.862, 2.606, 22.79], [0.617, 9.604, 22.794], [9.135, 6.225, 17.28], [1.956, 0.97, 20.884], [5.542, 4.351, 24.608], [7.577, 7.406, 17.018], [8.39, 2.609, 22.596], [4.394, 6.102, 24.184], [1.728, 0.856, 23.077], [3.141, 2.612, 22.598], [0.654, 4.546, 19.276], [6.983, 7.853, 23.078], [3.003, 2.69, 20.457], [0.612, 6.103, 22.787], [7.67, 5.378, 18.577], [1.902, 8.907, 15.334], [2.204, 1.847, 16.563], [8.131, 2.573, 20.523], [8.349, 4.361, 24.554], [3.144, 9.601, 22.592], [0.611, 2.604, 22.787], [3.928, 3.053, 14.361], [7.023, 2.669, 18.807], [4.328, 4.482, 20.054], [-0.118, 4.307, 17.41], [0.672, 0.647, 19.319], [8.142, 2.872, 12.78], [9.644, 9.603, 24.183], [3.36, 6.252, 20.427], [0.293, 7.852, 24.604], [0.287, 0.856, 24.606], [4.393, 2.604, 24.183], [6.832, 4.85, 14.837], [0.292, 4.352, 24.604], [5.695, 8.72, 15.985], [3.1, 7.855, 24.546], [8.285, 5.898, 20.466], [9.642, 2.604, 24.181], [0.47, 9.648, 16.339], [2.03, 6.094, 18.875], [0.316, 2.532, 16.227], [5.867, 9.602, 22.784], [8.39, 6.106, 22.596], [4.64, 0.648, 15.353], [8.038, 6.223, 12.79], [4.455, 5.082, 14.57], [3.503, 0.74, 13.089], [5.73, 8.368, 17.868], [-0.02, 7.774, 17.17], [5.152, 5.606, 17.478], [8.609, 4.432, 14.035], [5.936, 1.678, 13.294], [9.556, 4.126, 20.407], [7.39, 7.597, 14.766], [1.577, 9.625, 18.213], [4.498, 9.962, 17.889], [5.121, 3.027, 16.785], [-0.168, 0.942, 17.445], [9.343, 6.008, 15.252], [1.054, 6.953, 14.475], [-0.367, 9.26, 19.894], [5.78, 4.106, 18.403], [2.385, 6.605, 11.157], [5.069, 6.866, 14.356], [2.998, 5.734, 15.578], [3.913, 9.073, 14.432], [7.14, 9.52, 18.78]]}, "run_times": ["melt and quench of 2 cells with the learned potential PET-MAD, 64 runs (168 atoms): 3,967 to 7,503 s each on 4 vCPUs (AMD EPYC).", "r²SCAN relaxation, 128 runs (168 atoms): 435 to 2,648 s each on 16 vCPUs (AMD EPYC, Intel Xeon).", "HSE06 single point, 4 runs (168 atoms): 721 to 2,052 s each on 16 vCPUs (AMD EPYC, Intel Xeon)."]}